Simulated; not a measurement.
{"formula": "Ti4C2PS", "space_group": "P-6m2", "property": "plasma frequency and Fermi velocity", "method": {"name": "r²SCAN", "program": "The DFT code and BoltzTraP2 26.3.1", "known_error": "In our tests on 28 metals, its plasma frequencies missed the measured ones by 13% in the median and were mostly too high, most of all in the magnets Fe and FeSn, at 1.7 and 2.6 times the measured."}, "notes": ["BoltzTraP2 interpolated the bands from 192 irreducible k-points. The sums over the Fermi surface are at 300 K, without spin–orbit coupling. The plasma frequency is Drude's, unscreened. All electrons are taken to have one mean free path λ, which isn't calculated. Correlations that make electrons heavier are left out."], "values": {"plasma_frequency_eV": 3.57, "rms_fermi_velocity_1e5_m_per_s": 3.96, "resistivity_times_mean_free_path_1e-16_ohm_m2": 15.8, "lowest_plasma_frequency_eV": 2.82, "highest_plasma_frequency_eV": 3.88, "resistivity_times_mean_free_path_along_best_axis_1e-16_ohm_m2": 13.3, "resistivity_times_mean_free_path_along_worst_axis_1e-16_ohm_m2": 24.9}, "structure": {"cell": {"a": 3.195, "c": 11.335}, "sites": [["Ti", "2g", 0, 0, 0.3504], ["Ti", "2h", "1/3", "2/3", 0.1497], ["C", "2i", "2/3", "1/3", 0.2516], ["P", "1a", 0, 0, 0], ["S", "1d", "1/3", "2/3", 0.5]], "relaxed_in": "r²SCAN", "starting_structure": "a calculated one from the Open Quantum Materials Database"}, "ground_state": {"method": "r²SCAN", "program": "dft", "energy_above_hull_meV_per_atom": 11, "magnetic_order": "none"}, "notes_on_the_results": {"notes": ["The plasma frequency is 3.88 eV in the ab plane and 2.82 along c, with a root mean square of 3.57. On their own k-mesh, these sums have 0.39 states per eV and atom at the Fermi level.", "The resistivity times λ is 13.3 × 10⁻¹⁶ Ω m² in the ab plane and 24.9 along c, with a harmonic mean of 15.8."]}, "run_times": {"this_property": ["r²SCAN single point with band energies, 2 runs (8 atoms, 576 k-points): 13 s (bands at 192 k-points) and 16 s (bands at 81 k-points) on 4 vCPUs (AMD EPYC).", "r²SCAN single point with band energies (8 atoms, 576 k-points, bands at 320 k-points): 12 s on 16 vCPUs (AMD EPYC).", "BoltzTraP2, band interpolation and Boltzmann transport, 2 runs (8 atoms): 4 s (5 bands, 81 irreducible k-points) and 4 s (6 bands, 192 irreducible k-points) on 4 vCPUs (AMD EPYC).", "Together these used 5.7 vCPU-minutes."]}}